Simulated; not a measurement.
{"formula": "Mg3Al2Si3O12", "space_group": "Ia-3d", "property": "point defect", "of": {"defect": "F on O's site"}, "method": {"name": "HSE06 supercell at one k-point, with the atoms held where r²SCAN left them after a search in PBEsol, and corrected for its size", "program": "VASP 6.6.1, with our DFT code for the band gap and the permittivities, and pydefect 0.10.1 for the correction"}, "notes": ["Charges from +1 to −1 were calculated, in a supercell of 80 atoms whose images lie 9.9 Å apart. There, at one mean-value k-point, away from Γ, VASP relaxed twelve defect structures with PBEsol, and then, with r²SCAN, the best at each charge that the defect held. A relaxation stops, often at its first step in the second functional, once it is predicted to gain under 4 meV more in the first or 8 meV in the second, and that gain is counted. One that runs out of steps may have up to 50 meV left. The size correction (after Kumagai and Oba) uses a static permittivity of 13.1.", "Only the nearest neighbours are listed, so longer bonds may be left out.", "The remaining notes are on the crystal's structure and ground state.", "The gap in r²SCAN is typically 20 to 30% too narrow, by our tests."], "caution": "Some of these results are doubtful; see the notes after them.", "values": {"host_band_gap_eV": 7.05, "stable_charges": [1, -1], "transition_levels": [{"charges": "+1/-1", "above_valence_band_eV": 5.58, "below_conduction_band_eV": 1.48}]}, "structure": {"cell": {"a": 11.449}, "sites": [["Mg", "24c", 0.125, 0, 0.25], ["Al", "16a", 0, 0, 0], ["Si", "24d", 0.375, 0, 0.25], ["O", "96h", 0.033, 0.5506, 0.3467]], "relaxed_in": "r²SCAN", "starting_structure": "a measured one from the Crystallography Open Database"}, "ground_state": {"method": "r²SCAN", "program": "our DFT code", "energy_above_hull_meV_per_atom": 17, "magnetic_order": "none"}, "notes_on_the_results": {"notes": ["VASP then ran HSE06 on three of the defect's structures and on the perfect cell, with the atoms held. Those are the states that were stable in r²SCAN or might become so, and the hybrid hasn't tested any other charge. The valence-band top is the perfect cell's highest level, moved by r²SCAN's step from its k-point to the true top, and the gap of 7.1 eV is HSE06's by our DFT code.", "As the Fermi level rises through the gap, the defect's charge goes from +1 to −1. (+1/−1) lies 5.58 eV above the valence-band top and 1.48 eV below the conduction-band bottom. It takes more than one electron at once (negative U), and there the charge 0 lies 0.68 eV higher.", "Counting from the valence-band top, the study from r²SCAN's energies, in the same gap, has (+1/−1) at 5.65 eV.", "At a charge of +1, it has 1 Si at 1.69 Å and 1 Al at 2.06 Å, where O had 1 Si at 1.63 Å, 1 Al at 1.89 Å and 1 Mg at 2.20 Å (of which 1 Mg is now 2.42 Å away). At a charge of −1, it has 1 Al at 1.83 Å and 2 Mg at 2.09 to 2.32 Å, where O had 1 Si at 1.63 Å, 1 Al at 1.89 Å and 2 Mg at 2.20 to 2.34 Å (of which 1 Si is now 2.81 Å away), and lies 0.3 Å off the site, and one Si atom has moved 1.0 Å away from the defect's site.", "HSE06 often makes so wide a gap too narrow, by a few tenths of an eV or, in the widest, by over 2 eV, so levels may lie further from one edge or both than is given, and one just inside the true gap may be missed."], "on_the_method": {"known_error": "Twenty donors' levels were 0.13 eV from measured ones on average, but the eight deeper than 0.1 eV were 0.3 off and the worst 1.2."}}, "run_times": {"this_property": ["Our DFT code, r²SCAN single point (80 atoms, 3×3×3 k-mesh): 8 s on 16 vCPUs (AMD EPYC).", "Our DFT code, HSE06 single point (80 atoms, 2×2×2 k-mesh): 2.9 min on 16 vCPUs (AMD EPYC).", "Our DFT code, r²SCAN single point with band energies (80 atoms, 3×3×3 k-mesh, bands at 4 k-points): 12 s on 16 vCPUs (AMD EPYC).", "Our DFT code, r²SCAN DFPT Γ-point phonons, permittivity and Born charges with their ground state (80 atoms, 3×3×3 k-mesh, further k-points of its own for the field's response): 2.5 min on 16 vCPUs (AMD EPYC).", "pydefect, finite-size charge corrections, 13 runs: 2 to 3 s each on 4 vCPUs (AMD EPYC), summing to 28 s.", "Its runs, timed or not, include those on the perfect crystal, and the semilocal search for the defect's structures."]}}